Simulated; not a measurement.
{"formula": "Sc3Cu2Al4", "space_group": "C2/m", "property": "relaxed structure and formation energy", "method": {"name": "r²SCAN", "program": "dft", "known_error": "On alloys and other crystals with few anions or none in our tests, it missed measured formation enthalpies by 0.05 eV per atom and volumes by 1.5% on average. Its competing phases and elements may have used any of our builds. Put on one zero, their energies agreed within 0.13 meV per atom in nine of ten, but about one magnetic run in fifty ended in another state."}, "notes": ["The hull is built from a list of measured and predicted phases of these elements, in the same method. Most of those were relaxed by a learned potential and then loosely by DFT, which in a few left the potential's cell as it was.", "In our tests the cohesive energies of 22 transition metals missed by 0.4 eV per atom on average, and a compound carries its elements' errors in proportion.", "The states at the Fermi level are averaged over about 0.1 eV.", "A label such as Sc1 counts that element's sites, in the structure's order.", "The formation energy is relative to hcp Sc (ferromagnetic in r²SCAN, unlike the real metal; the moments lower that metal by about 40 meV per Sc atom), fcc Cu and fcc Al.", "Our list of phases has no other structure of this formula, so none was compared."], "structure": {"cell": {"a": 9.879, "b": 4.345, "c": 8.153, "beta": 116.65}, "sites": [["Sc", "2a", 0, 0, 0], ["Sc", "4i", 0.3321, 0, 0.3389], ["Cu", "4i", 0.3963, 0, 0.7263], ["Al", "4i", 0.0474, 0, 0.3748], ["Al", "4i", 0.2766, 0, 0.9329]], "relaxed_in": "r²SCAN", "before_relaxation": {"source": "a calculated one from the Alexandria database", "space_group": "C2/m", "cell": {"a": 9.924, "b": 4.377, "c": 8.195, "beta": 116.99}, "sites": [["Sc", "2a", 0, 0, 0], ["Sc", "4i", 0.3332, 0, 0.3383], ["Cu", "4i", 0.3935, 0, 0.7239], ["Al", "4i", 0.0493, 0, 0.3766], ["Al", "4i", 0.2751, 0, 0.9319]]}}, "values": {"formation_energy_eV_per_atom": -0.455, "energy_above_hull_meV_per_atom": 54, "cohesive_energy_eV_per_atom": 4.26, "band_gap_eV": 0.0, "states_at_fermi_level_per_eV_per_atom": 0.63, "unenhanced_sommerfeld_coefficient_mJ_per_K2_per_mol_of_atoms": 1.48, "density_g_per_cm3": 3.93, "volume_Å3_per_atom": 17.38, "magnetic_order": "none", "dimensions_of_bonding": 3, "is_polar": false, "nearest_neighbours_Å": {"Cu–Al": 2.45, "Sc–Al": 2.88, "Sc–Cu": 2.93}, "neighbours": {"Sc1": "8 Al (2 at 2.88, 4 at 2.97 and 2 at 3.02 Å), 4 Cu at 2.95 Å and 2 Sc at 3.20 Å", "Sc2": "4 Cu (1 at 2.93, 1 at 2.96 and 2 at 3.00 Å), 8 Al at 2.94 to 3.10 Å and 2 Sc at 3.18 and 3.20 Å", "Cu": "4 Al (1 at 2.45, 2 at 2.47 and 1 at 3.18 Å) and 6 Sc at 2.93 to 3.00 Å", "Al1": "2 Cu at 2.47 Å, 2 Al at 2.60 and 3.06 Å and 6 Sc (1 at 2.88, 3 at 2.96 and 2 at 3.02 Å)", "Al2": "2 Cu at 2.45 and 3.18 Å, 3 Al (2 at 2.59 and 1 at 3.06 Å) and 6 Sc at 2.94 to 3.10 Å"}, "shortest_distances_of_other_pairs_Å": {"Cu–Cu": 3.99}, "lowest_mixture_of_other_formulas": [{"formula": "Sc2CuAl3", "space_group": "R-3m", "share_of_atoms": 0.667, "formation_energy_eV_per_atom": -0.518, "structure_is_from": "our own calculations"}, {"formula": "ScCuAl", "space_group": "P-62m", "share_of_atoms": 0.333, "formation_energy_eV_per_atom": -0.493, "structure_is_by_analogy": true}], "energy_above_that_mixture_meV_per_atom": 54}, "notes_on_the_results": {"notes": ["DFT reaches this structure both by itself and after a learned potential has taken the relaxation's first steps. No distortion of lower symmetry was looked for, except any that an order of spins or orbitals brings, so the crystal may be unstable against one.", "No lower state came from starting with parallel or opposed spins."]}, "run_times": {"relaxation_and_ground_state": ["The learned potential PET-MAD, first guess at the structure, which DFT may not use (9 atoms): 14 s on 4 vCPUs (AMD EPYC).", "r²SCAN single point, 5 runs (9 atoms): from 8 s to 14 s (both of those: 72 k-points, spin-polarised) on 4 vCPUs (AMD EPYC), summing to 53 s.", "r²SCAN single point, 9 runs: from 6 s (9 atoms, 240 k-points, spin-polarised, light settings) to 19 s (18 atoms, 120 k-points, spin-polarised, light settings) on 16 vCPUs (AMD EPYC), summing to 1.7 min.", "r²SCAN relaxation, 2 runs (9 atoms): 7 s (100 k-points, 4 steps) and 14 s (240 k-points, 7 steps) on 16 vCPUs (AMD EPYC).", "r²SCAN single point with band energies (9 atoms, 288 k-points, bands at 414 k-points): 13 s on 16 vCPUs (AMD EPYC).", "Together these used 41 vCPU-minutes."]}}